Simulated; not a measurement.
{"film": "amorphous Ga–Zn oxide (Ga:Zn = 2:1)", "defect": "one H in an oxygen vacancy", "method": "Plane-wave PAW DFT in VASP 6.6.1, with the potentials In_d, Ga_d_GW, Zn, O and H, at 450 eV, in a periodic amorphous cell of about 72 metal atoms, made self-consistent at the one k-point (¼, ¼, ¼). Each run begins with a rough one in PBEsol, which in a charged cell gives a BRMIX warning, as it starts from neutral atoms. Every run is a single point at a structure that r²SCAN relaxed in our DFT code, in a cell that a learned potential had quenched. A defect's structure is a minimum from a search about one site. It needn't be the lowest there, nor its charge the stable one. The cell has one defect for about 100 O, and a uniform background cancels any charge. Its O are matched to the perfect film's by the least movement, which also names any vacant site, and a distance from the defect is from the nearest of that site and its H. r²SCAN and LAK are meta-GGAs, and HSE06 is a screened hybrid. A quadrupole coupling, as NMR sees it, is C_Q = eQV_zz/h, where V_zz is the largest principal value in size of the electric field gradient at the nucleus, with the atoms at rest and no spin. η is that tensor's asymmetry, from 0 to 1, and near 1 the sign of C_Q means little. Q is 2.85783 for ²H, −25.58 for ¹⁷O, 772 for ¹¹⁵In, 107 for ⁷¹Ga and 122 for ⁶⁷Zn, in mb (Pyykkö, Mol. Phys. 116, 1328, 2018), the last good to 8%. The cores are frozen, so their polarisation is left out. The atoms described are any H, any hydroxyl's O, the nearest metal to any H on metal and, where electrons are trapped, the nearby metal or pair of metals whose spheres gain most s electrons in r²SCAN. Beside an H, those must also match the metals that hold the electrons in our DFT code. If that leaves no O or no metal, the most changed one is added, which is that within 4 Å whose 1s level the defect moves most, up or down. In, Ga and Zn count as bonded to O within 2.65, 2.35 and 2.5 Å, and to H within 2.45, 2.2 and 2.25, and H to O within 1.3.", "film's_making": "The film is modelled by 8 cubic, periodic and stoichiometric cells of 168 atoms, with no surface and no hydrogen of their own. A learned potential cooled each from a melt, at 10 K/ps from 1,900 to 700 K, at no pressure. r²SCAN relaxed the cells to zero pressure, though a cube keeps a shear stress of about 1 GPa, and aged them: it put a vacancy (neutral, and +2) or a proton at each O, or a hydride beside each metal atom, relaxed, undid that and relaxed again, and kept any form that was over 0.04 eV lower with no O–O or metal–metal bond. A wider search can still find lower ones. A sputtered or ALD film isn't made so, and its structure may differ.", "known_errors": "Against PySCF's r²SCAN with all electrons in 11 small molecules, the gradients at In, Ga and Zn were on average 10 to 12% too small with the usual potentials, and 2 to 4% with semicore ones, which free the next s and p shells. With either they were about 4% too small at O, and 3% too large at H. In four cells of amorphous InGaZnO₄, semicore potentials raised In's by 10%, Ga's by 9% and Zn's by 4%. No value here is corrected for that. In five defects' cells with the usual potentials, a cutoff of 600 eV or four k-points moved an element's in r²SCAN by under 1% on average. No larger cell was tried, and no second code has repeated a film.", "lab_check": "Against seven measured couplings of Zn, Ga and O in crystalline oxides and hydroxides, r²SCAN's median miss was 20%, which misses our bar of 15%, LAK's 20% and HSE06's 18%. r²SCAN's were 20 to 26% too small at three Ga, 43% at the one Zn, and up to 17% too large at three O. With semicore potentials, which we tried afterwards, its median miss was 18%. We found none at In or H, or in a film.", "series": "Quadrupole couplings: single H atoms in oxygen vacancies in amorphous Ga–Zn oxide (Ga:Zn = 2:1)", "cell": {"name": "cell 6, site 108", "atoms_with_no_defect": "Ga48 Zn24 O96", "side_Å": 12.84, "film's_density_g/cm³": 5.08}, "charge": "+1", "hydrogen_is": "H on metal", "metals_about_the_vacant_site_in_the_perfect_film": "Ga2Zn", "atoms_within_4_Å_of_the_defect_or_described_below,_by_their_numbers_in_this_cell,_xyz_in_Å": "the vacant site: -0.48 0.05 0.06; H 167: 0.00 0.00 0.00; Ga 9: 1.06 1.25 0.13; Zn 56: -0.35 -0.85 -1.60; Ga 13: -2.92 -0.22 0.22; O 166: -2.21 -1.22 -1.18; O 105: 0.17 2.28 -1.23; O 146: -2.22 -0.66 1.93; O 138: 2.66 0.41 -0.31; O 118: -2.73 1.66 -0.04; O 124: 1.24 -1.93 -1.64; O 151: 1.13 2.40 1.51; Ga 43: -1.41 2.97 -0.49; O 155: 0.55 -2.53 1.88; Ga 34: -0.84 -1.71 2.76; Ga 12: 2.84 -1.04 -1.49; O 90: -0.93 -0.56 -3.54; Zn 58: -2.24 -3.31 -0.98", "nuclei": [{"nucleus": "²H of atom 167", "is": "an H on metal", "neighbours_(and_how_many_O_each_metal_has)": "Ga at 1.65 Å (3 O), Zn at 1.84 Å (3 O); nearest O at 2.59 and 2.71 Å", "C_Q_MHz": {"r²SCAN": 0.062, "LAK": 0.064, "HSE06": 0.063}, "η": {"r²SCAN": 0.32, "LAK": 0.3, "HSE06": 0.33}}, {"nucleus": "¹⁷O of atom 166", "is": "the most changed O within 4 Å", "neighbours_(and_how_many_O_each_metal_has)": "Ga at 1.86 Å (4 O), Zn at 1.95 Å (3 O), Zn at 2.10 Å (4 O), Zn at 2.13 Å (4 O)", "from_the_defect_Å": 2.48, "in_the_perfect_film": "Ga at 1.90 Å (5 O), Zn at 1.99 Å (4 O), Zn at 2.01 Å (4 O), Zn at 2.03 Å (4 O)", "moved_from_there_Å": 0.19, "in_the_perfect_film_in_r²SCAN": {"C_Q_MHz": -3.21, "η": 0.79}, "C_Q_MHz": {"r²SCAN": -2.97, "LAK": -2.75, "HSE06": -3.16}, "η": {"r²SCAN": 0.61, "LAK": 0.62, "HSE06": 0.58}}, {"nucleus": "⁷¹Ga of atom 9", "is": "the nearest metal to an H on metal", "neighbours": "O at 1.80, 1.86 and 1.92 Å; H at 1.65 Å; nearest metal Zn at 3.06 Å", "from_the_defect_Å": 1.65, "in_the_perfect_film": "O at 1.82, 1.83, 1.90 and 1.93 Å; nearest metal Ga at 3.01 Å", "moved_from_there_Å": 0.16, "in_the_perfect_film_in_r²SCAN": {"C_Q_MHz": -20.6, "η": 0.7}, "C_Q_MHz": {"r²SCAN": -21.0, "LAK": -21.1, "HSE06": -22.3}, "η": {"r²SCAN": 0.88, "LAK": 0.89, "HSE06": 0.88}}], "other_atoms_within_4_Å": {"columns": "the atom (and its neighbours), its distance from the defect in Å, C_Q in MHz in the perfect film in r²SCAN, the same here in r²SCAN, LAK and HSE06, and η here in r²SCAN", "rows": ["Zn 56 (3 O and 1 H, was 4 O) 1.84 31.9 29.5 30.0 29.7 0.84", "Ga 13 (4 O, was 5 O) 2.47 -6.6 6.6 6.6 7.0 0.45", "O 105 (Ga3) 2.59 5.93 5.66 5.25 5.91 0.42", "O 146 (Ga3) 2.65 6.67 6.74 6.31 6.96 0.30", "O 138 (Ga3) 2.71 5.99 5.68 5.26 5.89 0.42", "O 118 (Ga3) 2.77 6.08 6.65 6.21 6.86 0.31", "O 124 (Ga2Zn) 2.82 5.43 5.61 5.25 5.80 0.38", "O 151 (GaZn2) 3.06 5.34 5.54 5.14 5.68 0.60", "Ga 43 (4 O) 3.12 13.1 -15.2 -15.2 -15.9 0.80", "O 155 (Ga2Zn) 3.20 5.37 5.10 4.80 5.21 0.95", "Ga 34 (4 O) 3.24 12.0 14.6 14.6 15.3 0.76", "Ga 12 (4 O) 3.37 -6.8 -9.3 -9.3 -9.8 0.21", "O 90 (Ga2Zn2) 3.68 2.11 1.66 1.56 1.77 0.56", "Zn 58 (4 O) 3.93 -23.1 -26.5 -26.7 -27.8 0.30"]}, "run_times": ["r²SCAN ground state, with core levels and field gradients, in VASP, 2 runs (168 atoms): 367 to 411 s each on 16 vCPUs (AMD EPYC, Intel Xeon).", "LAK ground state, with core levels and field gradients, in VASP (168 atoms): 432 s on 16 vCPUs (AMD EPYC).", "HSE06 ground state, with core levels and field gradients, in VASP (168 atoms): 3,454 s on 16 vCPUs (Intel Xeon)."]}